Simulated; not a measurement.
{"formula": "Ba2Sn", "space_group": "Pnma", "property": "point defect", "of": {"defect": "K on Ba's site", "site": ["Ba", "4c", 0.0202, 0.25, 0.178]}, "method": {"name": "r²SCAN supercell at one k-point, searched from several starting structures in PBEsol, corrected for its size, and set against HSE06's band edges", "program": "VASP 6.6.1, with our DFT code for the band edges and the permittivity, and pydefect 0.10.1 for the correction", "known_error": "Twenty-four acceptors' levels were 0.26 eV from measured ones on average, and mostly too deep; formation energies were 0.5 eV off for Schottky and Frenkel pairs, nearly all in halides, and a like calculation of neutral oxygen vacancies was 0.8 eV off."}, "notes": ["Only the nearest neighbours are listed, so longer bonds may be left out."], "caution": "Some of these results are doubtful; see the notes after them.", "values": {"host_band_gap_eV": 0.36, "stable_charges": [0, -1], "transition_levels": [{"charges": "0/-1", "above_valence_band_eV": 0.01, "below_conduction_band_eV": 0.36, "kind": "shallow acceptor"}], "formation_energy_with_fermi_level_at_valence_band_top_eV": {"0": 0.45, "-1": 0.46}, "formation_energy_with_fermi_level_in_mid_gap_eV": 0.28, "growth_for_these_energies": {"favours_the_defect": "most", "chemical_potentials_from_elements_at_0_K_eV": {"K": 0.0, "Ba": -0.6}, "in_equilibrium_with": ["elemental K", "solid Ba₃Sn₂ from the Materials Project"]}}, "structure": {"cell": {"a": 8.816, "b": 5.672, "c": 10.656}, "sites": [["Ba", "4c", 0.0202, 0.25, 0.178], ["Ba", "4c", 0.1533, 0.25, 0.5795], ["Sn", "4c", 0.2491, 0.25, 0.8975]], "relaxed_in": "r²SCAN", "starting_structure": "a calculated one from the Materials Project"}, "ground_state": {"method": "r²SCAN", "program": "our DFT code", "energy_above_hull_meV_per_atom": 0, "magnetic_order": "none"}, "notes_on_the_results": {"notes": ["Charges from +1 to −1 were calculated, in a supercell of 48 atoms whose images lie 13.8 Å apart. There, at one mean-value k-point, away from Γ, VASP relaxed nine defect structures with PBEsol, and then, with r²SCAN, the best at each charge that the defect held. A relaxation stops, often at its first step in the second functional, once it is predicted to gain under 4 meV more in the first or 8 meV in the second, and that gain is counted. One that runs out of steps may have up to 50 meV left. The size correction (after Kumagai and Oba) uses a static permittivity of 23 to 30 by axis, from our DFT code's perturbation theory with r²SCAN. That functional gives this crystal a direct gap of only 0.25 eV, so the permittivity is a rough one, from a coarse k-mesh that avoids the points of high symmetry. Of two sites it is on the one that is lowest at a charge of −1, by 0.09 eV in PBEsol. Its other charges were started only there, and on another site its levels may differ.", "Aligned by the mean electrostatic potential, HSE06's valence-band top lies 0.15 eV below r²SCAN's, and its conduction-band bottom 0.01 eV below r²SCAN's, whose gap is 0.22 eV with the supercell's settings. These values leave out spin–orbit coupling, which hardly changes the ground state's gap. Unless it is said below, a deep level stays put while those edges move, so its depth changes by that edge's shift.", "The level (0/−1) is shallow: no deeper state of its hole was found by a search that began in PBEsol, and a hydrogen-like model with a calculated band mass of 0.33 free-electron masses binds it by under 0.01 eV.", "At a charge of −1, it has 5 Sn at 3.72 to 4.34 Å and 6 Ba at 4.05 to 4.45 Å, where Ba had 5 Sn at 3.61 to 4.20 Å and 6 Ba at 4.13 to 4.44 Å.", "The remaining notes are on the crystal's structure and ground state.", "In r²SCAN, a gap as narrow as this crystal's is often half the real one, or less."]}, "run_times": {"this_property": ["Our DFT code, r²SCAN single point, 2 runs (12 atoms): 11 s (24 k-points) and 22 s (90 k-points) on 4 vCPUs (AMD EPYC).", "Our DFT code, HSE06 single point with band energies, 2 runs (12 atoms, 45 k-points): 2.4 min (bands at 3 k-points) and 3.1 min (bands at 7 k-points) on 32 vCPUs (AMD EPYC).", "Our DFT code, r²SCAN single point with band energies (12 atoms, 54 k-points, bands at 4 k-points): 16 s on 4 vCPUs (AMD EPYC).", "Our DFT code, r²SCAN DFPT permittivity and Born charges with their ground state (12 atoms, 16 k-points): 3.3 min on 16 vCPUs (AMD EPYC).", "Our DFT code, r²SCAN DFPT Γ-point phonons with their ground state (12 atoms, 16 k-points): 5.2 min on 16 vCPUs (AMD EPYC).", "pydefect, finite-size charge corrections, 8 runs: 2 s each on 4 vCPUs (Intel Xeon), summing to 16 s.", "Its runs, timed or not, include those on the perfect crystal, and any on an element, but not those behind its hull of competing phases."]}}